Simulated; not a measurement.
{"formula": "Ca2Ag4Ga5", "space_group": "Immm", "property": "plasma frequency and Fermi velocity", "method": {"name": "r²SCAN", "program": "The DFT code and BoltzTraP2 26.3.1", "known_error": "In our tests on 28 metals, its plasma frequencies missed the measured ones by 13% in the median and were mostly too high, most of all in the magnets Fe and FeSn, at 1.7 and 2.6 times the measured."}, "notes": ["BoltzTraP2 interpolated the bands from 1220 irreducible k-points. The sums over the Fermi surface are at 300 K, without spin–orbit coupling. The plasma frequency is Drude's, unscreened. All electrons are taken to have one mean free path λ, which isn't calculated. Correlations that make electrons heavier are left out."], "caution": "The crystal's structure or ground state is in some doubt; see the notes after the results.", "values": {"plasma_frequency_eV": 4.27, "rms_fermi_velocity_1e5_m_per_s": 6.62, "resistivity_times_mean_free_path_1e-16_ohm_m2": 20.0, "lowest_plasma_frequency_eV": 2.97, "highest_plasma_frequency_eV": 5.22, "resistivity_times_mean_free_path_along_best_axis_1e-16_ohm_m2": 13.8, "resistivity_times_mean_free_path_along_worst_axis_1e-16_ohm_m2": 35.2}, "structure": {"cell": {"a": 5.348, "b": 9.282, "c": 8.88}, "sites": [["Ca", "4i", 0, 0, 0.2368], ["Ag", "8l", 0, 0.3346, 0.2488], ["Ga", "2b", 0, 0.5, 0.5], ["Ga", "8n", 0.2525, 0.2714, 0]], "relaxed_in": "r²SCAN", "starting_structure": "a calculated one from the Alexandria database"}, "ground_state": {"method": "r²SCAN", "program": "dft", "energy_above_hull_meV_per_atom": 106, "magnetic_order": "none"}, "notes_on_the_results": {"notes": ["The plasma frequency is 5.22 eV along a, 4.33 along c and 2.97 along b, with a root mean square of 4.27. On their own k-mesh, these sums have 0.32 states per eV and atom at the Fermi level.", "The resistivity times λ is 13.8 × 10⁻¹⁶ Ω m² along a, 20.4 along c and 35.2 along b, with a harmonic mean of 20.0.", "The remaining notes are on the crystal's structure and ground state.", "The crystal's relaxation moved far from the starting structure."]}, "run_times": {"this_property": ["r²SCAN single point with band energies, 7 runs (11 atoms, 256 k-points): from 16 s (bands at 71 k-points) to 48 s (bands at 320 k-points) on 16 vCPUs, summing to 3.6 min.", "BoltzTraP2, band interpolation and Boltzmann transport, 4 runs (11 atoms): from 4 s (6 bands, 71 irreducible k-points) to 24 s (7 bands, 1,220 irreducible k-points) on 4 vCPUs (AMD EPYC), summing to 43 s.", "Together these used 60 vCPU-minutes."]}}